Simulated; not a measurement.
{"formula": "K3Ca2NpO6", "space_group": "C2/m", "property": "magnetic ground state among collinear orders", "method": {"name": "r²SCAN", "program": "dft", "known_error": "On compounds of Ce, Yb and the actinides in our tests, it told rightly whether a magnet has a net moment or is an antiferromagnet in 29 of 41, and gave moments to 30 of 43 that have no magnetic order."}, "notes": ["The moments are spins alone, and a site's is that within a sphere whose radius is about 0.4 of its atom's shortest bond.", "A label such as O1 counts that element's sites, in the structure's order.", "The values with spin–orbit coupling rest on a further run, with no atom moved and the spins started along c. All the others leave it out. A small change in an actinide's spin doesn't show that the coupling matters little.", "A partly filled 5f shell has several states in r²SCAN, and a calculation can end in one that is up to 0.1 eV per atom above the lowest, with another gap and another ranking of the magnetic orders.", "The moments on neptunium are the spins alone, without the orbital moment, which opposes the spin and is usually as large or larger. The real moments on neptunium, and their order, may be quite different, or they may vanish.", "r²SCAN puts the filled 5f levels of neptunium too high and the empty ones too low, so the real gap may be much wider than r²SCAN's, as it was by 1.5 to 2 eV in our tests of three dioxides.", "With spin–orbit coupling a gap in r²SCAN is usually too narrow, so it needn't be nearer the real one than the gap without."], "caution": "Some of these results are doubtful; see the notes after them.", "values": {"magnetic_order": "ferromagnetic", "kind_of_order_is_decided_in_this_method": false, "net_moment_μB_per_formula_unit": 2.0, "magnetisation_T": 0.12, "site_moments_μB": {"Np": 1.85, "O1": -0.04, "O2": -0.03}, "with_spin_orbit": {"sizes_of_spin_moments_μB": {"Np": 1.7}, "net_spin_moment_μB_per_formula_unit": 1.88}, "without_it_on_the_same_k_points": {"sizes_of_spin_moments_μB": {"Np": 1.85}, "net_spin_moment_μB_per_formula_unit": 2.0}, "list_of_orders": [{"order": "parallel spins", "energy_meV_per_magnetic_atom": 0}, {"order": "spins opposed in none of the Np–Np pairs at 6.00 Å and all at 6.47 Å", "energy_meV_per_magnetic_atom": 0.1}, {"order": "spins opposed in half of the Np–Np pairs at 6.00 Å and none at 6.47 Å", "energy_meV_per_magnetic_atom": 0.2}, {"order": "spins opposed in half of the Np–Np pairs at 6.00 Å and all at 6.47 Å", "energy_meV_per_magnetic_atom": 0.2}, {"order": "spins opposed in all of the Np–Np pairs at 6.00 Å and all at 6.47 Å", "energy_meV_per_magnetic_atom": 0.5}]}, "structure": {"cell": {"a": 6.02, "b": 10.383, "c": 6.465, "beta": 107.85}, "sites": [["K", "2a", 0, 0, 0], ["K", "4g", 0, 0.328, 0], ["Ca", "4h", 0, 0.1667, 0.5], ["Np", "2d", 0, 0.5, 0.5], ["O", "4i", 0.2577, 0, 0.6878], ["O", "8j", 0.2173, 0.3477, 0.6891]], "relaxed_in": "r²SCAN", "starting_structure": "a calculated one from the Alexandria database"}, "ground_state": {"method": "r²SCAN", "program": "dft", "energy_above_hull_meV_per_atom": 0}, "notes_on_the_results": {"notes": ["By their coarse meshes of k-points, the list's energies can be several meV off.", "The lowest orders that were compared lie within 1 meV per magnetic atom of each other, so in this method the crystal would order only below about 10 K, if at all, unless other pairs of spins couple more strongly.", "The magnetic order is undecided, since the lowest states are too close to rank with confidence. One of them has opposed spins and no net moment, and the values are for another.", "This is the lowest state found from seven collinear starts. The list's distances and energies, per Np, are from rougher runs with fewer k-points, on the structure relaxed from parallel spins. With the full k-points, and relaxed only where that promised a gain, the best other state lies 0.1 meV per Np higher. In the rougher runs, an opposed order at +0.2 meV per Np has a gap in r²SCAN that is 0.09 eV wider than parallel spins'. The list leaves out further states, from +0.6 up."]}}